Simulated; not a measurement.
{"series": "exchange with a surface group, as the face changes (reaction: PH₃(g) + H* → PH₂* + H₂(g); crystal: Si; cover of the other sites: H)", "what_changes": "the face", "about": "These values are gathered from the members' own records, and the series may have further members that aren't given here. A pair of members is compared in the methods that have both. The methods disagree on it if two put it in opposite orders, each by more than any stated margin, and it's otherwise too close to tell if one is within that margin. Signs are counted likewise. A percentage is null where the mean size is within the margin. Agreement between methods doesn't show that they're right.", "quantities": [{"quantity": "the barrier from the lowest earlier minimum on the surface to the saddle, in eV", "methods_and_checks": ["Plane-wave PAW DFT on slabs in the DFT code, with no zero-point terms. A learned potential proposed the structures, r²SCAN+rVV10 converged them, and any other method is a single point on those. This sort of step hasn't been checked against measurements. Where 17 of our saddles' energies from the gas were set against experiments, mostly for small molecules on silicon and metals, r²SCAN+rVV10 was off by 0.38 eV on average (70% of their mean size), and too low in 16. On the same structures the error was 0.30 eV (55%) in rev-vdW-DF2, 0.28 eV (51%) in RPBE. RPBE has no dispersion term, so can put a state that dispersion binds, as it does a large adsorbed molecule, far too high. The methods' agreement is therefore also counted without it. A value “on a cluster” is a hybrid's on the slab, corrected to the named method on a cluster that is cut from it, and so isn't independent of that hybrid's."], "members": [{"member": "(001)-2×1 with rebonded SB steps, at a surface Si atom that is rebonded to a step", "r²SCAN+rVV10": 2.14, "CCSD(T) on a cluster": 2.61, "HSE06-D3(BJ)": 2.19, "rev-vdW-DF2": 2.06, "RPBE": 2.07, "ωB97M-V": 2.64}, {"member": "(001)-2×1 with unrebonded SB steps, at a surface Si atom at a step's edge", "r²SCAN+rVV10": 2.19, "CCSD(T) on a cluster": 2.6, "HSE06-D3(BJ)": 2.18, "rev-vdW-DF2": 2.15, "RPBE": 2.37, "ωB97M-V": 2.62}, {"member": "(001)-2×1, at a surface Si atom", "r²SCAN+rVV10": 2.12, "CCSD(T) on a cluster": 2.57, "HSE06-D3(BJ)": 2.17, "rev-vdW-DF2": 2.04, "RPBE": 2.09, "ωB97M-V": 2.6}, {"member": "(110), at a surface Si atom", "r²SCAN+rVV10": 2.19, "CCSD(T) on a cluster": 2.58, "HSE06-D3(BJ)": 2.19, "rev-vdW-DF2": 2.1, "RPBE": 2.33, "ωB97M-V": 2.6}, {"member": "(111), at a surface Si atom", "r²SCAN+rVV10": 2.06, "CCSD(T) on a cluster": 2.46, "HSE06-D3(BJ)": 2.08, "rev-vdW-DF2": 1.98, "RPBE": 2.21, "ωB97M-V": 2.47}], "agreement": {"margin": 0.03, "all methods but CCSD(T) on a cluster and RPBE": {"on_each_member's_sign": {"agree": 5, "disagree": 0}, "on_each_pair's_order": {"agree": 4, "disagree": 1, "too_close_to_tell": 5}}, "all methods": {"on_each_member's_sign": {"agree": 5, "disagree": 0}, "on_each_pair's_order": {"agree": 2, "disagree": 3, "too_close_to_tell": 5}}, "HSE06-D3(BJ) against r²SCAN+rVV10": {"on_each_member's_sign": {"agree": 5, "disagree": 0}, "on_each_pair's_order": {"agree": 4, "disagree": 0, "too_close_to_tell": 6}, "mean_difference": 0.022, "mean_absolute_difference_as_percent_of_the_mean_size": 1.2, "mean_absolute_difference_in_changes_between_members_as_percent_of_their_mean_size": 51.5}, "rev-vdW-DF2 against r²SCAN+rVV10": {"on_each_member's_sign": {"agree": 5, "disagree": 0}, "on_each_pair's_order": {"agree": 8, "disagree": 0, "too_close_to_tell": 2}, "mean_difference": -0.074, "mean_absolute_difference_as_percent_of_the_mean_size": 3.5, "mean_absolute_difference_in_changes_between_members_as_percent_of_their_mean_size": 30.3}, "ωB97M-V against r²SCAN+rVV10": {"on_each_member's_sign": {"agree": 5, "disagree": 0}, "on_each_pair's_order": {"agree": 4, "disagree": 1, "too_close_to_tell": 5}, "mean_difference": 0.446, "mean_absolute_difference_as_percent_of_the_mean_size": 20.8, "mean_absolute_difference_in_changes_between_members_as_percent_of_their_mean_size": 75.8}, "CCSD(T) on a cluster against r²SCAN+rVV10": {"on_each_member's_sign": {"agree": 5, "disagree": 0}, "on_each_pair's_order": {"agree": 4, "disagree": 0, "too_close_to_tell": 6}, "mean_difference": 0.424, "mean_absolute_difference_as_percent_of_the_mean_size": 19.8, "mean_absolute_difference_in_changes_between_members_as_percent_of_their_mean_size": 63.6}, "RPBE against r²SCAN+rVV10": {"on_each_member's_sign": {"agree": 5, "disagree": 0}, "on_each_pair's_order": {"agree": 6, "disagree": 2, "too_close_to_tell": 2}, "mean_difference": 0.074, "mean_absolute_difference_as_percent_of_the_mean_size": 5.3, "mean_absolute_difference_in_changes_between_members_as_percent_of_their_mean_size": 206.1}}}, {"quantity": "the largest rise on the whole way from the reactants to the products, any desorption included, in eV", "methods_and_checks": ["Plane-wave PAW DFT on slabs in the DFT code, with no zero-point terms. A learned potential proposed the structures, r²SCAN+rVV10 converged them, and any other method is a single point on those. This sort of step hasn't been checked against measurements. Where 17 of our saddles' energies from the gas were set against experiments, mostly for small molecules on silicon and metals, r²SCAN+rVV10 was off by 0.38 eV on average (70% of their mean size), and too low in 16. On the same structures the error was 0.30 eV (55%) in rev-vdW-DF2, 0.28 eV (51%) in RPBE. RPBE has no dispersion term, so can put a state that dispersion binds, as it does a large adsorbed molecule, far too high. The methods' agreement is therefore also counted without it. A value “on a cluster” is a hybrid's on the slab, corrected to the named method on a cluster that is cut from it, and so isn't independent of that hybrid's."], "members": [{"member": "(001)-2×1 with rebonded SB steps, at a surface Si atom that is rebonded to a step", "r²SCAN+rVV10": 2.14, "CCSD(T) on a cluster": 2.61, "HSE06-D3(BJ)": 2.19, "rev-vdW-DF2": 2.06, "RPBE": 2.26, "ωB97M-V": 2.64}, {"member": "(001)-2×1 with unrebonded SB steps, at a surface Si atom at a step's edge", "r²SCAN+rVV10": 2.19, "CCSD(T) on a cluster": 2.6, "HSE06-D3(BJ)": 2.18, "rev-vdW-DF2": 2.15, "RPBE": 2.49, "ωB97M-V": 2.62}, {"member": "(001)-2×1, at a surface Si atom", "r²SCAN+rVV10": 2.12, "CCSD(T) on a cluster": 2.57, "HSE06-D3(BJ)": 2.17, "rev-vdW-DF2": 2.04, "RPBE": 2.3, "ωB97M-V": 2.6}, {"member": "(110), at a surface Si atom", "r²SCAN+rVV10": 2.19, "CCSD(T) on a cluster": 2.58, "HSE06-D3(BJ)": 2.19, "rev-vdW-DF2": 2.1, "RPBE": 2.41, "ωB97M-V": 2.6}, {"member": "(111), at a surface Si atom", "r²SCAN+rVV10": 2.06, "CCSD(T) on a cluster": 2.46, "HSE06-D3(BJ)": 2.08, "rev-vdW-DF2": 1.98, "RPBE": 2.32, "ωB97M-V": 2.47}], "agreement": {"margin": 0.03, "all methods but CCSD(T) on a cluster and RPBE": {"on_each_member's_sign": {"agree": 5, "disagree": 0}, "on_each_pair's_order": {"agree": 4, "disagree": 1, "too_close_to_tell": 5}}, "all methods": {"on_each_member's_sign": {"agree": 5, "disagree": 0}, "on_each_pair's_order": {"agree": 2, "disagree": 3, "too_close_to_tell": 5}}, "HSE06-D3(BJ) against r²SCAN+rVV10": {"on_each_member's_sign": {"agree": 5, "disagree": 0}, "on_each_pair's_order": {"agree": 4, "disagree": 0, "too_close_to_tell": 6}, "mean_difference": 0.022, "mean_absolute_difference_as_percent_of_the_mean_size": 1.2, "mean_absolute_difference_in_changes_between_members_as_percent_of_their_mean_size": 51.5}, "rev-vdW-DF2 against r²SCAN+rVV10": {"on_each_member's_sign": {"agree": 5, "disagree": 0}, "on_each_pair's_order": {"agree": 8, "disagree": 0, "too_close_to_tell": 2}, "mean_difference": -0.074, "mean_absolute_difference_as_percent_of_the_mean_size": 3.5, "mean_absolute_difference_in_changes_between_members_as_percent_of_their_mean_size": 30.3}, "ωB97M-V against r²SCAN+rVV10": {"on_each_member's_sign": {"agree": 5, "disagree": 0}, "on_each_pair's_order": {"agree": 4, "disagree": 1, "too_close_to_tell": 5}, "mean_difference": 0.446, "mean_absolute_difference_as_percent_of_the_mean_size": 20.8, "mean_absolute_difference_in_changes_between_members_as_percent_of_their_mean_size": 75.8}, "CCSD(T) on a cluster against r²SCAN+rVV10": {"on_each_member's_sign": {"agree": 5, "disagree": 0}, "on_each_pair's_order": {"agree": 4, "disagree": 0, "too_close_to_tell": 6}, "mean_difference": 0.424, "mean_absolute_difference_as_percent_of_the_mean_size": 19.8, "mean_absolute_difference_in_changes_between_members_as_percent_of_their_mean_size": 63.6}, "RPBE against r²SCAN+rVV10": {"on_each_member's_sign": {"agree": 5, "disagree": 0}, "on_each_pair's_order": {"agree": 6, "disagree": 1, "too_close_to_tell": 3}, "mean_difference": 0.216, "mean_absolute_difference_as_percent_of_the_mean_size": 10.1, "mean_absolute_difference_in_changes_between_members_as_percent_of_their_mean_size": 133.3}}}, {"quantity": "the saddle's energy from the gas, in eV", "methods_and_checks": ["Plane-wave PAW DFT on slabs in the DFT code, with no zero-point terms. A learned potential proposed the structures, r²SCAN+rVV10 converged them, and any other method is a single point on those. This sort of step hasn't been checked against measurements. Where 17 of our saddles' energies from the gas were set against experiments, mostly for small molecules on silicon and metals, r²SCAN+rVV10 was off by 0.38 eV on average (70% of their mean size), and too low in 16. On the same structures the error was 0.30 eV (55%) in rev-vdW-DF2, 0.28 eV (51%) in RPBE. RPBE has no dispersion term, so can put a state that dispersion binds, as it does a large adsorbed molecule, far too high. The methods' agreement is therefore also counted without it. A value “on a cluster” is a hybrid's on the slab, corrected to the named method on a cluster that is cut from it, and so isn't independent of that hybrid's."], "members": [{"member": "(001)-2×1 with rebonded SB steps, at a surface Si atom that is rebonded to a step", "r²SCAN+rVV10": 1.9, "CCSD(T) on a cluster": 2.29, "HSE06-D3(BJ)": 1.84, "rev-vdW-DF2": 1.81, "RPBE": 2.26, "ωB97M-V": 2.31}, {"member": "(001)-2×1 with unrebonded SB steps, at a surface Si atom at a step's edge", "r²SCAN+rVV10": 1.98, "CCSD(T) on a cluster": 2.34, "HSE06-D3(BJ)": 1.89, "rev-vdW-DF2": 1.93, "RPBE": 2.49, "ωB97M-V": 2.35}, {"member": "(001)-2×1, at a surface Si atom", "r²SCAN+rVV10": 1.92, "CCSD(T) on a cluster": 2.29, "HSE06-D3(BJ)": 1.86, "rev-vdW-DF2": 1.84, "RPBE": 2.3, "ωB97M-V": 2.31}, {"member": "(110), at a surface Si atom", "r²SCAN+rVV10": 2.05, "CCSD(T) on a cluster": 2.41, "HSE06-D3(BJ)": 1.99, "rev-vdW-DF2": 1.95, "RPBE": 2.41, "ωB97M-V": 2.43}, {"member": "(111), at a surface Si atom", "r²SCAN+rVV10": 1.95, "CCSD(T) on a cluster": 2.3, "HSE06-D3(BJ)": 1.89, "rev-vdW-DF2": 1.85, "RPBE": 2.32, "ωB97M-V": 2.31}], "agreement": {"margin": 0.03, "all methods but CCSD(T) on a cluster and RPBE": {"on_each_member's_sign": {"agree": 5, "disagree": 0}, "on_each_pair's_order": {"agree": 4, "disagree": 0, "too_close_to_tell": 6}}, "all methods": {"on_each_member's_sign": {"agree": 5, "disagree": 0}, "on_each_pair's_order": {"agree": 4, "disagree": 1, "too_close_to_tell": 5}}, "HSE06-D3(BJ) against r²SCAN+rVV10": {"on_each_member's_sign": {"agree": 5, "disagree": 0}, "on_each_pair's_order": {"agree": 6, "disagree": 0, "too_close_to_tell": 4}, "mean_difference": -0.066, "mean_absolute_difference_as_percent_of_the_mean_size": 3.4, "mean_absolute_difference_in_changes_between_members_as_percent_of_their_mean_size": 16.7}, "rev-vdW-DF2 against r²SCAN+rVV10": {"on_each_member's_sign": {"agree": 5, "disagree": 0}, "on_each_pair's_order": {"agree": 6, "disagree": 0, "too_close_to_tell": 4}, "mean_difference": -0.084, "mean_absolute_difference_as_percent_of_the_mean_size": 4.3, "mean_absolute_difference_in_changes_between_members_as_percent_of_their_mean_size": 33.3}, "ωB97M-V against r²SCAN+rVV10": {"on_each_member's_sign": {"agree": 5, "disagree": 0}, "on_each_pair's_order": {"agree": 6, "disagree": 0, "too_close_to_tell": 4}, "mean_difference": 0.382, "mean_absolute_difference_as_percent_of_the_mean_size": 19.5, "mean_absolute_difference_in_changes_between_members_as_percent_of_their_mean_size": 33.3}, "CCSD(T) on a cluster against r²SCAN+rVV10": {"on_each_member's_sign": {"agree": 5, "disagree": 0}, "on_each_pair's_order": {"agree": 6, "disagree": 0, "too_close_to_tell": 4}, "mean_difference": 0.366, "mean_absolute_difference_as_percent_of_the_mean_size": 18.7, "mean_absolute_difference_in_changes_between_members_as_percent_of_their_mean_size": 25.0}, "RPBE against r²SCAN+rVV10": {"on_each_member's_sign": {"agree": 5, "disagree": 0}, "on_each_pair's_order": {"agree": 6, "disagree": 1, "too_close_to_tell": 3}, "mean_difference": 0.396, "mean_absolute_difference_as_percent_of_the_mean_size": 20.2, "mean_absolute_difference_in_changes_between_members_as_percent_of_their_mean_size": 88.9}}}, {"quantity": "the adsorption energy, in eV", "methods_and_checks": ["Plane-wave PAW DFT on slabs in the DFT code, with no zero-point terms. A learned potential proposed the structures, r²SCAN+rVV10 converged them, and any other method is a single point on those. This sort of step hasn't been checked against measurements. Where 17 of our saddles' energies from the gas were set against experiments, mostly for small molecules on silicon and metals, r²SCAN+rVV10 was off by 0.38 eV on average (70% of their mean size), and too low in 16. On the same structures the error was 0.30 eV (55%) in rev-vdW-DF2, 0.28 eV (51%) in RPBE. RPBE has no dispersion term, so can put a state that dispersion binds, as it does a large adsorbed molecule, far too high. The methods' agreement is therefore also counted without it. A value “on a cluster” is a hybrid's on the slab, corrected to the named method on a cluster that is cut from it, and so isn't independent of that hybrid's."], "members": [{"member": "(001)-2×1 with rebonded SB steps, at a surface Si atom that is rebonded to a step", "r²SCAN+rVV10": -0.24, "CCSD(T) on a cluster": -0.32, "HSE06-D3(BJ)": -0.36, "rev-vdW-DF2": -0.25, "RPBE": 0.19, "ωB97M-V": -0.33}, {"member": "(001)-2×1 with unrebonded SB steps, at a surface Si atom at a step's edge", "r²SCAN+rVV10": -0.21, "CCSD(T) on a cluster": -0.26, "HSE06-D3(BJ)": -0.3, "rev-vdW-DF2": -0.22, "RPBE": 0.12, "ωB97M-V": -0.27}, {"member": "(001)-2×1, at a surface Si atom", "r²SCAN+rVV10": -0.2, "CCSD(T) on a cluster": -0.28, "HSE06-D3(BJ)": -0.31, "rev-vdW-DF2": -0.21, "RPBE": 0.21, "ωB97M-V": -0.29}, {"member": "(110), at a surface Si atom", "r²SCAN+rVV10": -0.14, "CCSD(T) on a cluster": -0.17, "HSE06-D3(BJ)": -0.2, "rev-vdW-DF2": -0.15, "RPBE": 0.07, "ωB97M-V": -0.17}, {"member": "(111), at a surface Si atom", "r²SCAN+rVV10": -0.11, "CCSD(T) on a cluster": -0.16, "HSE06-D3(BJ)": -0.2, "rev-vdW-DF2": -0.13, "RPBE": 0.11, "ωB97M-V": -0.16}], "agreement": {"margin": 0.03, "all methods but CCSD(T) on a cluster and RPBE": {"on_each_member's_sign": {"agree": 5, "disagree": 0}, "on_each_pair's_order": {"agree": 7, "disagree": 0, "too_close_to_tell": 3}}, "all methods": {"on_each_member's_sign": {"agree": 0, "disagree": 5}, "on_each_pair's_order": {"agree": 0, "disagree": 6, "too_close_to_tell": 4}}, "HSE06-D3(BJ) against r²SCAN+rVV10": {"on_each_member's_sign": {"agree": 5, "disagree": 0}, "on_each_pair's_order": {"agree": 7, "disagree": 0, "too_close_to_tell": 3}, "mean_difference": -0.094, "mean_absolute_difference_as_percent_of_the_mean_size": 52.2, "mean_absolute_difference_in_changes_between_members_as_percent_of_their_mean_size": 42.4}, "rev-vdW-DF2 against r²SCAN+rVV10": {"on_each_member's_sign": {"agree": 5, "disagree": 0}, "on_each_pair's_order": {"agree": 7, "disagree": 0, "too_close_to_tell": 3}, "mean_difference": -0.012, "mean_absolute_difference_as_percent_of_the_mean_size": 6.7, "mean_absolute_difference_in_changes_between_members_as_percent_of_their_mean_size": 6.1}, "ωB97M-V against r²SCAN+rVV10": {"on_each_member's_sign": {"agree": 5, "disagree": 0}, "on_each_pair's_order": {"agree": 7, "disagree": 0, "too_close_to_tell": 3}, "mean_difference": -0.064, "mean_absolute_difference_as_percent_of_the_mean_size": 35.6, "mean_absolute_difference_in_changes_between_members_as_percent_of_their_mean_size": 48.5}, "CCSD(T) on a cluster against r²SCAN+rVV10": {"on_each_member's_sign": {"agree": 5, "disagree": 0}, "on_each_pair's_order": {"agree": 7, "disagree": 0, "too_close_to_tell": 3}, "mean_difference": -0.058, "mean_absolute_difference_as_percent_of_the_mean_size": 32.2, "mean_absolute_difference_in_changes_between_members_as_percent_of_their_mean_size": 39.4}, "RPBE against r²SCAN+rVV10": {"on_each_member's_sign": {"agree": 0, "disagree": 5}, "on_each_pair's_order": {"agree": 0, "disagree": 5, "too_close_to_tell": 5}, "mean_difference": 0.32, "mean_absolute_difference_as_percent_of_the_mean_size": 177.8, "mean_absolute_difference_in_changes_between_members_as_percent_of_their_mean_size": 190.9}}}, {"quantity": "the reaction energy, in eV", "methods_and_checks": ["Plane-wave PAW DFT on slabs in the DFT code, with no zero-point terms. A learned potential proposed the structures, r²SCAN+rVV10 converged them, and any other method is a single point on those. This sort of step hasn't been checked against measurements. Where 17 of our saddles' energies from the gas were set against experiments, mostly for small molecules on silicon and metals, r²SCAN+rVV10 was off by 0.38 eV on average (70% of their mean size), and too low in 16. On the same structures the error was 0.30 eV (55%) in rev-vdW-DF2, 0.28 eV (51%) in RPBE. RPBE has no dispersion term, so can put a state that dispersion binds, as it does a large adsorbed molecule, far too high. The methods' agreement is therefore also counted without it. A value “on a cluster” is a hybrid's on the slab, corrected to the named method on a cluster that is cut from it, and so isn't independent of that hybrid's."], "members": [{"member": "(001)-2×1 with rebonded SB steps, at a surface Si atom that is rebonded to a step", "r²SCAN+rVV10": -0.26, "CCSD(T) on a cluster": -0.23, "HSE06-D3(BJ)": -0.34, "rev-vdW-DF2": -0.3, "RPBE": -0.07, "ωB97M-V": -0.19}, {"member": "(001)-2×1 with unrebonded SB steps, at a surface Si atom at a step's edge", "r²SCAN+rVV10": -0.16, "HSE06-D3(BJ)": -0.26, "rev-vdW-DF2": -0.18, "RPBE": 0.2, "ωB97M-V": -0.12}, {"member": "(001)-2×1, at a surface Si atom", "r²SCAN+rVV10": -0.27, "CCSD(T) on a cluster": -0.24, "HSE06-D3(BJ)": -0.35, "rev-vdW-DF2": -0.31, "RPBE": -0.05, "ωB97M-V": -0.21}, {"member": "(110), at a surface Si atom", "r²SCAN+rVV10": -0.17, "CCSD(T) on a cluster": -0.14, "HSE06-D3(BJ)": -0.26, "rev-vdW-DF2": -0.19, "RPBE": 0.15, "ωB97M-V": -0.11}, {"member": "(111), at a surface Si atom", "r²SCAN+rVV10": -0.3, "CCSD(T) on a cluster": -0.28, "HSE06-D3(BJ)": -0.39, "rev-vdW-DF2": -0.34, "RPBE": -0.04, "ωB97M-V": -0.25}], "agreement": {"margin": 0.03, "all methods but CCSD(T) on a cluster and RPBE": {"on_each_member's_sign": {"agree": 5, "disagree": 0}, "on_each_pair's_order": {"agree": 7, "disagree": 0, "too_close_to_tell": 3}}, "all methods": {"on_each_member's_sign": {"agree": 3, "disagree": 2}, "on_each_pair's_order": {"agree": 6, "disagree": 0, "too_close_to_tell": 4}}, "HSE06-D3(BJ) against r²SCAN+rVV10": {"on_each_member's_sign": {"agree": 5, "disagree": 0}, "on_each_pair's_order": {"agree": 7, "disagree": 0, "too_close_to_tell": 3}, "mean_difference": -0.088, "mean_absolute_difference_as_percent_of_the_mean_size": 37.9, "mean_absolute_difference_in_changes_between_members_as_percent_of_their_mean_size": 13.2}, "rev-vdW-DF2 against r²SCAN+rVV10": {"on_each_member's_sign": {"agree": 5, "disagree": 0}, "on_each_pair's_order": {"agree": 7, "disagree": 0, "too_close_to_tell": 3}, "mean_difference": -0.032, "mean_absolute_difference_as_percent_of_the_mean_size": 13.8, "mean_absolute_difference_in_changes_between_members_as_percent_of_their_mean_size": 15.8}, "ωB97M-V against r²SCAN+rVV10": {"on_each_member's_sign": {"agree": 5, "disagree": 0}, "on_each_pair's_order": {"agree": 7, "disagree": 0, "too_close_to_tell": 3}, "mean_difference": 0.056, "mean_absolute_difference_as_percent_of_the_mean_size": 24.1, "mean_absolute_difference_in_changes_between_members_as_percent_of_their_mean_size": 18.4}, "RPBE against r²SCAN+rVV10": {"on_each_member's_sign": {"agree": 3, "disagree": 2}, "on_each_pair's_order": {"agree": 6, "disagree": 0, "too_close_to_tell": 4}, "mean_difference": 0.27, "mean_absolute_difference_as_percent_of_the_mean_size": 116.4, "mean_absolute_difference_in_changes_between_members_as_percent_of_their_mean_size": 115.8}, "CCSD(T) on a cluster against r²SCAN+rVV10": {"on_each_member's_sign": {"agree": 4, "disagree": 0}, "on_each_pair's_order": {"agree": 4, "disagree": 0, "too_close_to_tell": 2}, "mean_difference": 0.0275, "mean_absolute_difference_as_percent_of_the_mean_size": 11.0, "mean_absolute_difference_in_changes_between_members_as_percent_of_their_mean_size": 7.5}}}]}